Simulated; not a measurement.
{"formula": "Sc4ZnC2Bi", "space_group": "P-6m2", "property": "magnetic moments under pressure", "method": {"name": "r²SCAN, from cells of slightly less and more volume with the shape and atoms relaxed, at 0 K", "program": "dft", "known_error": "In our tests of r²SCAN on three strongly magnetic metals, the net moment's fall with pressure was within 12% of the measured one in two of them, but three times too small in YFe₂, and in 29 crystals whose d ln m/d ln V was 1 or more, another meta-GGA found no magnetic order in half, and typically differed by a factor of two in the rest."}, "notes": ["The values leave out spin–orbit coupling.", "The remaining notes are on the crystal's structure and ground state.", "r²SCAN can give a metal moments that are too large, or that the real one lacks, and can choose the wrong order."], "caution": "Some of these results are doubtful; see the notes after them.", "values": {"log_moment_slope_with_log_volume": null, "hydrostatic_bulk_modulus_GPa": 88.6}, "structure": {"cell": {"a": 3.403, "c": 14.304}, "sites": [["Sc", "2g", 0, 0, 0.3242], ["Sc", "2h", "1/3", "2/3", 0.157], ["Zn", "1a", 0, 0, 0], ["C", "2i", "2/3", "1/3", 0.2437], ["Bi", "1d", "1/3", "2/3", 0.5]], "relaxed_in": "r²SCAN", "starting_structure": "a calculated one from the Open Quantum Materials Database"}, "ground_state": {"method": "r²SCAN", "program": "dft", "energy_above_hull_meV_per_atom": 80, "magnetic_order": "antiferromagnetic", "kind_of_order_is_decided_in_this_method": false}, "notes_on_the_results": {"notes": ["With 2% less and more volume (steps of 0.02 in ln V), and the shape and atoms relaxed, in the same magnetic order, the pressure changes by +1.87 and −1.68 GPa, which is a bulk modulus of 88.6 GPa. Each 1% of volume changes a by 0.27% and c by 0.46%.", "The integral of the spin density's size, which is 0.14 μB per atom, changes by −0.12% when squeezed and by −1.01% when stretched. Those make no single slope, as where the spin state changes. The squeezed side alone gives a d ln m/d ln V of 0.06 and the stretched side −0.50, and neither counts as a result.", "The remaining notes are on the crystal's structure and ground state.", "The magnetic order is undecided, since the lowest states are too close to rank with confidence."]}, "run_times": {"this_property": ["r²SCAN relaxation in a fixed cell, 7 runs (16 atoms, 450 k-points, spin-polarised): from 28 s to 91 s (both of those: 4 steps) on 16 vCPUs, summing to 6.7 min."]}}